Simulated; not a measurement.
{"formula": "Ca7Bi3O2", "space_group": "Cmmm", "property": "optical response and colour of a metal", "method": {"name": "r²SCAN+rVV10", "program": "dft", "known_error": "In our tests on 21 metals, its reflectance near 633 nm missed the measured one by 4 percentage points in the median, but by 19 to 28 in copper, TiN and AuAl₂, and in an earlier test by 38 in VN."}, "notes": ["The spectrum is that of independent particles, without local fields or spin–orbit coupling. The free electrons' damping isn't calculated, but taken as 0.1 eV. The transitions between bands are smeared by 0.1 eV, and their lifetimes, which would smooth peaks and dips, are left out.", "A reflectance is a flat surface's at normal incidence, and the colour is that of its mirror reflection in daylight. They and ε are means over polarisations. The film is free-standing and has that mean ε, and the sunlight is AM1.5G. The sphere is far smaller than the wavelength, and a value for a range is a mean over photon energy.", "Local fields would change ε most for light polarised perpendicular to its layers.", "The lowest plasmon is taken as the first energy at which ε₁ rises through zero with an ε₂ under 2, or under 5 if that zero is sharp. The strongest peak of energy loss can lie far higher. Over 8 eV ε₁ often grazes zero, so the plasmon can be many eV wide, and another zero could have counted. Its energy hasn't been tested against measurement."], "values": {"unscreened_plasma_energy_of_free_electrons_eV": 2.15, "least_unscreened_plasma_energy_over_polarisations_eV": 0.8, "polarisation_of_plasmon_and_onset": "along c", "lowest_plasmon_eV": 8.94, "interband_onset_eV": null, "reflectance_percent": {"450 nm": 36, "550 nm": 34, "633 nm": 30, "650 nm": 29}, "permittivity_at_633_nm": {"ε1": 11, "ε2": 3.3}, "interband_ε2": {"0.5 eV": 15, "0.75 eV": 11, "1 eV": 6.3, "1.25 eV": 2.2, "1.5 eV": 1.2, "2 eV": 3.7, "3 eV": 9.8, "5 eV": 7.7}, "colour_CIELAB": {"L*": 64, "a*": -3, "b*": -3, "C*": 4}, "sunlight_absorbed_by_an_opaque_piece_percent": 68, "daylight_through_a_10_nm_film_percent": 48, "width_of_hyperbolic_range_eV": 0.0, "absorption_of_a_small_sphere_in_water_um2_per_um3": {"400 to 700 nm": 8.4, "700 to 1350 nm": 7.5}, "mean_interband_ε2_from_800_to_2500_nm": 6.6}, "structure": {"cell": {"a": 4.802, "b": 26.318, "c": 4.657}, "sites": [["Ca", "2a", 0, 0, 0], ["Ca", "4i", 0, 0.1985, 0], ["Ca", "4i", 0, 0.4054, 0], ["Ca", "4j", 0, 0.0957, 0.5], ["Bi", "2c", 0.5, 0, 0.5], ["Bi", "4j", 0, 0.3165, 0.5], ["O", "4i", 0, 0.0897, 0]], "relaxed_in": "r²SCAN+rVV10", "starting_structure": "a calculated one from the Alexandria database"}, "ground_state": {"method": "r²SCAN+rVV10", "program": "dft", "energy_above_hull_meV_per_atom": 114, "magnetic_order": "none"}, "notes_on_the_results": {"notes": ["The free electrons' plasma energy is 2.15 eV (2.4 along a, 0.8 along b and 2.8 along c). The plasmon is given for light polarised along c, where the crystal conducts best. That polarisation's ε₁ first rises through zero at 1.24 eV, but with an ε₂ of 2.6 that is too damped to count as a plasmon. With such a loss a zero counts only if its width is under a fifth of its energy, and this one's width is 0.31 eV. The lowest zero that is sharp, or has little loss, is the plasmon at 8.94 eV.", "Up to 8 eV, the mean ε₂ of the transitions between bands has a local peak of 12 at 3.6 eV. For light polarised along c, the ε₂ of the transitions between bands is already over 1 at 0.3 eV, the lowest energy that is looked at, so no onset is given. But it falls under 1 higher up. Counting only energies below 5 eV, it stays there longest from 1.41 eV, and that stretch ends at 1.84 eV. A clear window, in which it stays under 1 just above the plasmon, is looked for only where the plasmon lies under 5 eV.", "At 633 nm, depending on the polarisation, it reflects 28% along a, 34% along b and 27% along c, a contrast of 7 points.", "Between 0.5 and 5 eV, a small sphere of it in water absorbs with its most prominent peak at 1.08 eV, where its cross-section for each volume is 16 μm² per μm³ and ε is −2.6 + 5.2i for the polarisation that absorbs most. By 5 eV that cross-section has risen further, to 70. The sphere's plasmon needs ε₁ near −3.5 and a small ε₂.", "From 0.3 eV, the lowest energy that is looked at, to 0.94 eV, ε₁ is negative for one polarisation and positive for another, and that is the widest of several such stretches. But to count as hyperbolic it has to be larger in size than ε₂ in both, and no such range is 0.05 eV wide. Within that stretch it comes nearest at 0.33 eV, where ε is −43 + 33i along a, 18 + 22i along b and −53 + 33i along c."]}, "run_times": {"this_property": ["r²SCAN+rVV10 single point with independent-particle optics (12 atoms, 200 k-points, 117 empty bands): 36 min on 16 vCPUs (AMD EPYC)."]}}